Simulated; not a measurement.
{"formula": "Zr2AuZn", "space_group": "Amm2", "property": "orbital make-up of the electronic states", "method": {"name": "r²SCAN, with Löwdin's projections of the states", "program": "our DFT code", "known_error": "In our tests on 61 crystals, our DFT code and VASP agreed within 0.05 eV on a centre and 1 point on a share nine times in ten, but another choice of orbitals often changes a share by 10 to 60% of itself, and typically moves a centre by 0.1 eV, or by 0.3 for an early metal's d and 0.7 for a metal's p."}, "notes": ["Our DFT code projects the states on free atoms' orbitals, made orthogonal by Löwdin's method, and our own script averages over energy, so counts and shares are approximate.", "A shell's centre is the mean energy of the middle 80% of its filled states, over all its element's atoms, and its marks are the means around their 10% and 90% points. Its count includes its share of the bonds, so a formally empty shell has one too.", "In our tests against measurement (in arXiv:1505.05245 and arXiv:2007.11150), r²SCAN put the d states of Zn and Cd 1.6 to 3.2 eV too high.", "Energies are from the Fermi level, and states are counted down to −12 eV, or −17 for Zr 4d and Zn 3d. A shell may have gaps between its marks, so its centre is a mean and needn't be a level. Weight in a distant band can pull a mark far out, and the centre too.", "Densities of states are of both spins, and are converged to about 5%, except beside narrow peaks and in dips. Those at the Fermi level are averaged over about 0.1 eV, so beside a steep edge they take in its tail.", "The rest of the states lies in shells that aren't named, such as most elements' outer s, or in no orbital, as between the atoms. Most metals' empty p shells aren't projected on, so their neighbours' counts and shares take in part of that weight.", "These states are calculated without spin–orbit coupling, which would split Au 5d."], "values": {"filled_shells": {"Zr 4d": {"electrons_per_atom": 3.2, "centre_eV": -1.7, "lower_mark_eV": -5.5, "upper_mark_eV": -0.2}, "Au 5d": {"electrons_per_atom": 9.5, "centre_eV": -5.4, "lower_mark_eV": -6.3, "upper_mark_eV": -4.3}, "Zn 3d": {"electrons_per_atom": 9.9, "centre_eV": -7.34, "lower_mark_eV": -7.5, "upper_mark_eV": -6.7}}, "states_at_the_fermi_level_per_eV_per_atom": 0.93, "mean_states_per_eV_per_atom_in_ranges_from_the_fermi_level": {"−1.5 to 0 eV": 0.85, "−0.3 to 0 eV": 1.02, "0 to 0.3 eV": 0.86, "0 to 1.5 eV": 0.76}, "shares_at_the_fermi_level_percent": {"Zr 4d": 73, "Au 5d": 4, "Zn 3d": 1, "the rest": 22}, "states_at_the_fermi_level_per_eV_per_atom_of_its_element": {"Zr 4d": 1.35, "Au 5d": 0.14, "Zn 3d": 0.023}}, "structure": {"cell": {"a": 4.234, "b": 3.396, "c": 10.873}, "sites": [["Zr", "2a", 0, 0, 0], ["Zr", "2b", 0.5, 0, 0.3181], ["Au", "2a", 0, 0, 0.726], ["Zn", "2b", 0.5, 0, 0.5787]], "relaxed_in": "r²SCAN", "starting_structure": "a calculated one from the Alexandria database"}, "ground_state": {"method": "r²SCAN", "program": "our DFT code", "energy_above_hull_meV_per_atom": 43, "magnetic_order": "none"}, "notes_on_the_results": {"notes": ["Within 1.5 eV of the Fermi level the density of states, per eV and atom and averaged over about 0.1 eV, is highest (1.19) at −0.55 eV. It stays above half of that from −0.97 to +1.33 eV. Within 1.5 eV of the Fermi level it is lowest (0.43) at the upper end of that range."]}, "run_times": {"this_property": ["Our DFT code, r²SCAN single point with density of states (4 atoms, 1,089 k-points, 6,400-point k-mesh for the density of states): 25 s on 16 vCPUs (Intel Xeon)."]}}